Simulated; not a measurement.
{"formula": "BaSrCu2Se2F2", "space_group": "P4mm", "property": "point defect", "of": {"defect": "Ba on Sr's site"}, "method": {"name": "r²SCAN supercell at one k-point, searched from several starting structures in PBEsol, corrected for its size, and set against HSE06's band edges", "program": "VASP 6.6.1, with our DFT code for the band edges and the permittivity, and pydefect 0.10.1 for the correction"}, "notes": ["Charges from +2 to −2 were calculated, in a supercell of 64 atoms whose images lie 11.7 Å apart. There, at one mean-value k-point, away from Γ, VASP relaxed twelve defect structures with PBEsol, and then, with r²SCAN, the best at each charge that the defect held. A relaxation stops, often at its first step in the second functional, once it is predicted to gain under 4 meV more in the first or 8 meV in the second, and that gain is counted. One that runs out of steps may have up to 50 meV left. The size correction (after Kumagai and Oba) uses a static permittivity of 11.9 to 13.1 by axis.", "F₂ is taken as no richer than at 1000 K and 1 bar, and all else is at 0 K.", "An electron that might trap itself beside it wasn't sought. Only the nearest neighbours are listed, so longer bonds may be left out. HSE06 often makes so wide a gap too narrow, by a few tenths of an eV or, in the widest, by over 2 eV, so levels may lie further from one edge or both than is given, and one just inside the true gap may be missed. The edges' error also passes into the formation energies of charged states, and of those with a shallow or localised carrier.", "The remaining notes are on the crystal's structure and ground state.", "r²SCAN puts Cu's and Ag's filled d levels too high, so such a compound's gap is typically 0.6 to 1.1 eV too narrow, and can close."], "values": {"host_band_gap_eV": 2.53, "stable_charges": [0], "transition_levels": [], "formation_energy_with_fermi_level_at_valence_band_top_eV": {"0": 0.19}, "formation_energy_with_fermi_level_in_mid_gap_eV": 0.19, "growth_for_these_energies": {"favours_the_defect": "most", "chemical_potentials_from_elements_at_0_K_eV": {"Ba": -4.24, "Sr": -4.26}, "in_equilibrium_with": ["the phases into which the crystal would decompose, in its place", "solid BaCuSeF from the Materials Project", "solid SrCuSeF from the Materials Project"]}}, "structure": {"cell": {"a": 4.134, "c": 9.022}, "sites": [["Ba", "1a", 0, 0, 0], ["Sr", "1b", 0.5, 0.5, 0.3323], ["Cu", "2c", 0.5, 0, 0.659], ["Se", "1a", 0, 0, 0.501], ["Se", "1b", 0.5, 0.5, 0.8199], ["F", "2c", 0.5, 0, 0.1803]], "relaxed_in": "r²SCAN", "starting_structure": "a calculated one from the Open Quantum Materials Database"}, "ground_state": {"method": "r²SCAN", "program": "our DFT code", "energy_above_hull_meV_per_atom": 6, "magnetic_order": "none"}, "notes_on_the_results": {"notes": ["Aligned by the mean electrostatic potential, HSE06's valence-band top lies 0.63 eV below r²SCAN's, and its conduction-band bottom 0.09 eV above r²SCAN's, whose gap is 1.80 eV with the supercell's settings. Unless it is said below, a deep level stays put while those edges move, so its depth changes by that edge's shift.", "The defect is neutral at every Fermi level, with no level in the gap.", "At a charge of 0, it has 4 F at 2.64 Å and 4 Se at 3.32 Å, where Sr had 4 F at 2.48 Å and 4 Se at 3.30 Å.", "These energies put the crystal 6 meV per atom above its competing phases of other formulas, which is within the functional's error, so it is taken as level with them, which narrows the chemical potentials' range or fixes them."], "on_the_method": {"known_error": "This sort of defect wasn't checked systematically, but donors' levels deeper than 0.1 eV were 0.4 eV from measured ones on average, and anion vacancies' 0.6 eV; formation energies were 0.5 eV off for Schottky and Frenkel pairs, nearly all in halides, and a like calculation of neutral oxygen vacancies was 0.8 eV off."}}, "run_times": {"this_property": ["Our DFT code, r²SCAN single point (8 atoms, 64 k-points): 7 s on 4 vCPUs (Intel Xeon).", "Our DFT code, HSE06 single point (8 atoms, 64 k-points): 15 s on 16 vCPUs (AMD EPYC).", "Our DFT code, r²SCAN single point with band energies (8 atoms, 128 k-points, bands at 4 k-points): 12 s on 4 vCPUs (Intel Xeon).", "Our DFT code, r²SCAN DFPT Γ-point phonons, permittivity and Born charges with their ground state (8 atoms, 100 k-points, further k-points of its own for the field's response): 36 s on 16 vCPUs (AMD EPYC).", "pydefect, finite-size charge corrections, 10 runs: 1 to 3 s each on 4 vCPUs, summing to 17 s.", "Its runs, timed or not, include those on the perfect crystal, and any on an element, but not those behind its hull of competing phases."]}}